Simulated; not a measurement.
{"material": "amorphous Zn₃₅In₂₇Sn₂₄Al₁₄ oxide", "family": "amorphous oxide semiconductors", "design": {"base": "Zn", "second": "Sn", "second_percent": 24, "third": "Al", "third_percent": 14, "fourth": "In", "fourth_percent": 27}, "nominal_atomic_percent": {"Al": 5.73, "In": 11.04, "O": 59.1, "Sn": 9.82, "Zn": 14.31}, "method": "One cell of this glass, which learned potentials quenched from the melt and DFT then relaxed. One cell's values scatter about the glass's. Springs kept the hot anions from pairing. So fast a quench leaves more disorder than a real glass has, and the composition may really crystallise or unmix. VASP then calculated the cells in r²SCAN+rVV10 at one k-point, without spin. A cell counts as relaxed if no force is over 0.15 eV/Å. A learned potential proposes how the ions follow a strain or a field, and directions in which it slides are pinned. That can leave one cell's modulus a fifth too high. The moduli are Voigt's averages, an upper bound. Neighbours are counted within 1.32 times the cation's usual distance to its three nearest anions, and their means are over the cations. The mean bond length averages each kind of bond's median. The formation energy is from the elements' crystals and molecules, whose runs had their own cutoff and k-meshes, with no correction. The electrons' responses are plain r²SCAN's. ε∞ is from our DFT code, by perturbation theory on a 3×3×3 mesh, with the cells as VASP had relaxed them. The ions' part of κ is VASP's, with Born charges from a finite field at one k-point. The spectrum is VASP's, of independent electrons on a 3×3×3 mesh, with the empty bands raised by HSE06's shift. Tauc's line is fitted where α is 30,000 to 200,000 per cm, and no gap is given where it ends well below the cells' lowest transitions. The index is at 633 nm, from our DFT code's ε∞, with that spectrum's dispersion.", "check_against_measurements": {"summary": "Against measurements on dense films and bulk glasses of oxides and oxynitrides, this method's mean error, and its root-mean-square error in a change, were: density 1% low and 5% (45 cases); Young's modulus 18% low and 21% (29 cases); index 1% high and 3% (34 cases); dielectric constant κ 3% low and 37% (76 cases); Tauc gap 13% low and 23% (31 cases, and 1 with no value). Over amorphous materials of all sorts, they were 1% high and 2% for 50 bond lengths, and 1% high and 13% for 53 coordination numbers. No formation energy or thermal conductivity was compared. Those cases had ε∞ from VASP's finite field at one k-point, so the index and κ with our DFT code's ε∞ haven't been compared with measurements.", "properties": {"density": {"bar": "met", "least_change_taken_as_resolved": "12%"}, "Young's modulus": {"bar": "missed, with an error in a change of 21% (23% among films), against a bar of 11% and 64% for predicting no change", "least_change_taken_as_resolved": "26%"}, "refractive index": {"bar": "missed, with an error in a change of 4.1% among films, against a bar of 3.5% and 19% for predicting no change", "least_change_taken_as_resolved": "7%"}, "dielectric constant κ": {"bar": "missed, with an error in a change of 37% (45% among films), against a bar of 15% and 90% for predicting no change", "least_change_taken_as_resolved": "57%"}, "mean bond length": {"bar": "missed, with an error in a change of 2.7% among films, against a bar of 2% and 22% for predicting no change", "least_change_taken_as_resolved": "4%"}, "mean coordination number": {"bar": "missed, with an error in a change of 13% (15% among films), against a bar of 10% and 69% for predicting no change", "least_change_taken_as_resolved": "17%"}}}, "atoms_in_the_cell": {"Al": 5, "In": 11, "O": 59, "Sn": 10, "Zn": 15}, "density_g_per_cm3": 6.183, "youngs_modulus_gpa": 126.463, "mean_coordination": 5.22, "mean_bond_length_angstrom": 2.056, "formation_energy_ev_per_atom": -1.892, "static_dielectric_constant": 15.72, "refractive_index": 2.12, "bulk_modulus_gpa": 123.994, "shear_modulus_gpa": 47.542, "electronic_dielectric_constant": 4.249, "hse06_gap_between_levels_at_gamma_ev": 2.073, "failures": [], "structure_from_the_learned_potential": {"cubic_cell_side_angstrom": 10.66, "positions_angstrom": {"Al": [[7.759, 10.448, 7.628], [2.515, 4.174, 7.171], [3.307, 8.745, 4.197], [10.586, 7.85, 10.129], [6.063, 8.282, 6.244]], "In": [[2.293, 7.168, 2.056], [6.675, 7.987, 9.581], [6.177, 1.092, 10.279], [0.683, 7.921, 6.543], [3.281, 3.963, 1.552], [6.179, 8.669, 2.461], [0.629, 2.148, 2.621], [0.071, 10.533, 8.604], [0.679, 5.41, 4.269], [6.639, 4.571, 1.554], [4.149, 3.689, 4.668]], "O": [[10.622, 8.413, 8.417], [3.065, 10.57, 4.446], [6.909, 1.281, 8.129], [9.216, 4.111, 8.998], [9.336, 0.2, 6.974], [6.828, 3.233, 10.488], [6.747, 7.943, 4.51], [7.588, 5.221, 4.786], [8.246, 9.01, 2.073], [4.149, 0.307, 7.001], [4.766, 4.861, 0.466], [8.211, 1.161, 4.435], [8.858, 5.197, 1.107], [3.329, 2.718, 6.487], [3.617, 4.926, 8.336], [4.435, 1.227, 0.859], [10.515, 3.017, 0.882], [0.557, 6.153, 9.974], [9.673, 6.573, 3.555], [6.614, 5.944, 9.393], [1.001, 4.012, 7.881], [10.247, 6.157, 6.064], [9.674, 1.567, 9.315], [4.337, 7.653, 3.145], [5.663, 2.231, 5.262], [8.848, 3.359, 6.376], [4.944, 5.521, 5.543], [5.59, 0.048, 3.101], [4.284, 8.468, 5.728], [1.88, 0.873, 1.256], [2.344, 3.23, 10.487], [3.07, 7.182, 0.153], [1.753, 9.749, 6.848], [8.779, 7.508, 10.391], [1.681, 1.284, 8.409], [10.593, 9.703, 10.563], [2.524, 7.31, 7.571], [1.97, 7.539, 4.505], [6.779, 9.91, 6.295], [0.679, 1.422, 5.341], [4.841, 4.519, 2.945], [7.744, 9.739, 9.209], [5.34, 8.301, 7.989], [6.14, 3.798, 7.606], [6.855, 6.601, 2.123], [1.652, 5.179, 2.312], [5.732, 9.161, 0.427], [2.763, 9.323, 2.226], [7.845, 0.918, 0.819], [7.392, 7.12, 6.823], [2.326, 4.863, 5.503], [9.785, 8.773, 5.284], [10.314, 3.612, 3.814], [0.274, 7.757, 1.419], [7.422, 3.073, 2.793], [2.882, 2.498, 3.174], [10.483, 0.249, 3.038], [3.259, 10.009, 9.544], [4.596, 2.184, 9.139]], "Sn": [[3.54, 0.597, 2.573], [3.545, 9.104, 7.716], [8.546, 7.084, 5.13], [9.858, 0.102, 4.976], [8.418, 3.374, 4.479], [2.885, 1.333, 10.082], [5.246, 2.014, 7.21], [2.328, 0.909, 6.241], [5.33, 4.367, 9.339], [8.895, 7.112, 1.803]], "Zn": [[0.179, 4.922, 0.771], [8.523, 2.503, 8.034], [8.489, 5.595, 9.812], [6.269, 0.416, 4.896], [6.624, 5.303, 6.557], [5.638, 6.225, 3.808], [0.476, 2.989, 9.439], [3.847, 8.872, 0.323], [8.77, 2.613, 0.16], [7.351, 1.129, 2.616], [8.705, 9.921, 0.345], [9.992, 4.704, 7.311], [0.739, 9.813, 1.697], [3.377, 6.571, 5.917], [2.387, 6.169, 9.304]]}}, "structure_relaxed_by_dft": {"cubic_cell_side_angstrom": 10.659, "positions_angstrom": {"Al": [[7.77, 10.444, 7.628], [2.517, 4.17, 7.161], [3.313, 8.753, 4.199], [10.58, 7.839, 10.121], [6.062, 8.285, 6.245]], "In": [[2.28, 7.177, 2.068], [6.679, 7.984, 9.584], [6.169, 1.087, 10.287], [0.688, 7.924, 6.539], [3.283, 3.97, 1.557], [6.176, 8.671, 2.459], [0.627, 2.15, 2.623], [0.074, 10.54, 8.604], [0.671, 5.401, 4.271], [6.635, 4.574, 1.555], [4.161, 3.68, 4.666]], "O": [[10.624, 8.41, 8.412], [3.076, 10.578, 4.452], [6.901, 1.26, 8.144], [9.219, 4.114, 8.979], [9.342, 0.198, 6.965], [6.82, 3.222, 10.49], [6.75, 7.957, 4.507], [7.583, 5.229, 4.772], [8.244, 9.015, 2.074], [4.159, 0.304, 6.992], [4.761, 4.862, 0.464], [8.2, 1.151, 4.424], [8.842, 5.189, 1.118], [3.343, 2.719, 6.488], [3.616, 4.919, 8.332], [4.439, 1.259, 0.872], [10.511, 3.011, 0.886], [0.56, 6.144, 9.976], [9.671, 6.564, 3.549], [6.607, 5.941, 9.4], [1.0, 3.988, 7.861], [10.239, 6.163, 6.06], [9.669, 1.565, 9.312], [4.339, 7.656, 3.148], [5.687, 2.239, 5.265], [8.816, 3.349, 6.369], [4.946, 5.51, 5.55], [5.589, 0.053, 3.1], [4.289, 8.47, 5.728], [1.883, 0.877, 1.257], [2.338, 3.244, 10.492], [3.054, 7.192, 0.162], [1.755, 9.754, 6.845], [8.778, 7.494, 10.395], [1.693, 1.283, 8.403], [10.6, 9.692, 10.557], [2.53, 7.31, 7.568], [1.967, 7.549, 4.512], [6.784, 9.908, 6.301], [0.686, 1.416, 5.325], [4.847, 4.526, 2.948], [7.769, 9.713, 9.196], [5.348, 8.31, 7.993], [6.147, 3.789, 7.609], [6.844, 6.614, 2.108], [1.649, 5.179, 2.317], [5.742, 9.193, 0.421], [2.772, 9.331, 2.238], [7.839, 0.911, 0.818], [7.388, 7.12, 6.822], [2.327, 4.862, 5.495], [9.787, 8.771, 5.271], [10.296, 3.606, 3.816], [0.268, 7.75, 1.42], [7.399, 3.065, 2.784], [2.887, 2.503, 3.183], [10.486, 0.245, 3.035], [3.278, 10.026, 9.547], [4.587, 2.185, 9.136]], "Sn": [[3.544, 0.609, 2.577], [3.548, 9.111, 7.72], [8.545, 7.087, 5.127], [9.852, 0.103, 4.968], [8.392, 3.37, 4.47], [2.882, 1.348, 10.086], [5.252, 2.008, 7.213], [2.332, 0.916, 6.24], [5.329, 4.357, 9.339], [8.887, 7.114, 1.804]], "Zn": [[0.175, 4.921, 0.786], [8.497, 2.511, 8.041], [8.483, 5.577, 9.816], [6.258, 0.405, 4.9], [6.633, 5.294, 6.564], [5.646, 6.221, 3.818], [0.464, 3.003, 9.44], [3.852, 8.878, 0.331], [8.765, 2.606, 0.169], [7.344, 1.118, 2.612], [8.712, 9.923, 0.342], [9.994, 4.686, 7.281], [0.742, 9.81, 1.689], [3.386, 6.57, 5.914], [2.39, 6.164, 9.305]]}}, "run_times": ["r²SCAN response to a field in our DFT code, 4 runs (98 to 100 atoms): 25 to 35 s each on one H100."]}